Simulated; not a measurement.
{"conductor": "NiSi2 (fluorite)", "space_group": "Fm-3m (225)", "shape": "a free-standing wire along [100]", "atoms_in_the_bare_cut's_repeat": "Ni12Si24", "nominal_diameter_nm_at_r²SCAN's_lattice": 1.05, "series": ["The wires of NiSi2 (fluorite) along [100]"], "about": "The ballistic conductance counts the channels that are open along the current, with the atoms at rest. It's the most that this perfect periodic structure could pass, with ideal contacts, and isn't a resistivity: a real line conducts far less once it's longer than a mean free path, and roughness can scatter its surface's states most.", "method": "Plane-wave PAW DFT in VASP, in r²SCAN, PBEsol and RPBE, at 450 eV, with the datasets Si and Ni, about 11 Å of vacuum and no dipole correction. The structure is r²SCAN's, and in PBEsol and RPBE it's scaled evenly to that method's own bulk volume, without being relaxed again. The self-consistent run, which gives the work function, has a Gaussian smearing of 0.06 eV, and k-points that span 60 Å or more. In its fixed potential we took the bands and their slopes at 39 k-points in r²SCAN, on a mesh that is 4 times as fine near the Fermi level. Our own script then continued each level linearly across its cell of that mesh, found the chemical potential at 300 K, and averaged the number of open channels over the electrons' energies. The bulk's values are calculated likewise, along the same direction. The nominal diameter and cross-section are those of a cylinder that holds the conductor's atoms at the bulk's mean volume for an atom. The excess energy is at 0 K, over as much of the bulk crystal as its atoms make. 1 fΩ m² is 10⁻¹⁵ Ω m², and one quantum is 77.5 µS.", "structure_found_by": "Of the round cuts of about this diameter through the crystal, we took the one that breaks the fewest bonds for its girth and keeps near the formula, by a count of bonds and not by DFT. It keeps r²SCAN's bulk lattice along its axis, in the shortest repeat. PBEsol relaxed all its atoms, both as cut and from a shaken start with no symmetry. The shaken one ended no lower, to within 10 meV, so r²SCAN then relaxed the other. Longer repeats and other packings weren't searched, so it needn't be the lowest form, and a real wire might reconstruct or break up. r²SCAN's relaxation has 0.1 eV of smearing, and k-points that span 40 Å or more. With those it also tried a start with parallel moments and one with mixed signs. No moment of 0.1 μB stayed that lowers the cell by 3 meV, so the final runs start with no spin.", "tests": "Our sums gave free electrons' exact conductance within 1% in one, two and three dimensions, but they can miscount at a node or a small gap, usually upwards, unless the mesh there is very fine. Several metals' bulk conductances are within about 1% of those that a second code, our DFT code, gave by another method, and CoSi's and CuAl2's within 3%. A finer mesh moved most tested bulks' by at most about 1%. In six wires, of Cu, Ru, Mo, NiAl, CoSi and NbAs, a cutoff of 600 eV, 5 Å more vacuum or denser k-points in the self-consistent run moved r²SCAN's conductance by at most 1.3%, its excess energy by 0.2% and its work function by 0.09 eV (2%). Two other settings matter more. ", "lab_check": "The conductance hasn't been checked against measurements. The work functions missed our check, on 24 clean faces of ten elements, in films of 1.5 nm or more, against Derry, Kern and Worth's recommended values (as arXiv:1902.07811 quotes them). On average r²SCAN's were 0.28 eV (5.9%) off, PBEsol's 0.20 eV (4.2%) and RPBE's 0.41 eV (8.7%), mostly too low, where our mark was 5%. Their changes between faces were 38 to 43% off, against a mark of 35%, though about 89% had the right sign.", "results": {"r²SCAN": {"ballistic_conductance_along": {"[100]": {"in_quanta_of_2e2_over_h": 4.89, "per_area_of_the_cross_section_per_fOhm_m2": 0.436, "the_bulk's_per_fOhm_m2": 0.522, "over_the_bulk's": 0.835, "quanta_with_the_chemical_potential_shifted_by_eV": {"-0.2": 7.23, "-0.1": 5.38, "+0.1": 5.57, "+0.2": 6.77}, "conductivity_over_the_bulk's_if_all_states_had_one_lifetime": 0.552}}, "density_of_states_at_the_chemical_potential_per_eV_and_atom_of_the_conductor": 0.291, "the_bulk's_density_of_states": 0.272, "work_function_eV": 4.54, "excess_energy_eV_per_atom": 0.472, "excess_energy_per_nominal_surface_J_m2": 1.53}, "PBEsol": {"lengths_scaled_by": 1.0016, "ballistic_conductance_along": {"[100]": {"in_quanta_of_2e2_over_h": 5.3, "per_area_of_the_cross_section_per_fOhm_m2": 0.471, "the_bulk's_per_fOhm_m2": 0.552, "over_the_bulk's": 0.853, "quanta_with_the_chemical_potential_shifted_by_eV": {"-0.2": 7.68, "-0.1": 5.6, "+0.1": 6.58, "+0.2": 7.47}, "conductivity_over_the_bulk's_if_all_states_had_one_lifetime": 0.534}}, "density_of_states_at_the_chemical_potential_per_eV_and_atom_of_the_conductor": 0.3, "the_bulk's_density_of_states": 0.29, "work_function_eV": 4.56, "excess_energy_eV_per_atom": 0.5, "excess_energy_per_nominal_surface_J_m2": 1.61}, "RPBE": {"lengths_scaled_by": 1.0172, "ballistic_conductance_along": {"[100]": {"in_quanta_of_2e2_over_h": 5.2, "per_area_of_the_cross_section_per_fOhm_m2": 0.448, "the_bulk's_per_fOhm_m2": 0.569, "over_the_bulk's": 0.788, "quanta_with_the_chemical_potential_shifted_by_eV": {"-0.2": 8.27, "-0.1": 5.42, "+0.1": 6.94, "+0.2": 7.51}, "conductivity_over_the_bulk's_if_all_states_had_one_lifetime": 0.492}}, "density_of_states_at_the_chemical_potential_per_eV_and_atom_of_the_conductor": 0.292, "the_bulk's_density_of_states": 0.3, "work_function_eV": 4.4, "excess_energy_eV_per_atom": 0.368, "excess_energy_per_nominal_surface_J_m2": 1.15}}, "agreement_on_the_conductance_per_area": {"[100]": {"range_across_methods_as_percent_of_their_mean": 8, "it_is": "below the bulk's in every method"}}, "inside_the_wire": {"about": "In r²SCAN. The shares of the conductance along [100] weigh each state by its projections on the atoms' spheres, which favour d orbitals.", "a_bond_joins_atoms_of_the_ideal_cut_within_A": 2.8, "percent_of_the_bulk's_bonds_lost": 21, "mean_change_in_a_bond's_length_percent": -1.3, "widest_distance_across_between_nuclei_A": 9.8, "percent_of_atoms_that_lost_a_bond": 64, "percent_of_the_conductance_on_those": 67}, "structure_in_r²SCAN": {"repeat_A": [[5.3831, 0.0, 0.0]], "currents'_directions": {"[100]": [1.0, 0.0, 0.0]}, "atoms_A": [["Ni", 0.0, 5.366, 9.355], ["Si", 4.105, 5.362, 11.288], ["Si", 1.279, 5.362, 11.288], ["Si", 1.278, 7.299, 9.353], ["Si", 4.105, 7.299, 9.353], ["Si", 1.247, 3.412, 9.373], ["Si", 4.136, 3.412, 9.373], ["Si", 4.136, 5.385, 7.4], ["Si", 1.247, 5.385, 7.4], ["Ni", 2.692, 7.08, 11.07], ["Ni", 2.692, 7.071, 7.622], ["Ni", 2.692, 3.631, 11.061], ["Ni", 2.692, 3.745, 7.732], ["Ni", 0.0, 5.351, 13.144], ["Ni", 0.0, 9.155, 9.344], ["Ni", 0.0, 5.251, 5.541], ["Ni", 0.0, 1.552, 9.237], ["Si", 1.491, 7.195, 13.091], ["Si", 3.892, 7.195, 13.091], ["Si", 3.893, 9.1, 11.188], ["Si", 1.49, 9.1, 11.188], ["Si", 3.9, 3.503, 13.068], ["Si", 1.483, 3.503, 13.068], ["Si", 3.897, 9.08, 7.499], ["Si", 1.486, 9.08, 7.499], ["Si", 3.902, 1.596, 11.133], ["Si", 1.481, 1.596, 11.133], ["Si", 1.48, 7.15, 5.588], ["Si", 3.903, 7.15, 5.588], ["Si", 1.475, 1.721, 7.431], ["Si", 3.908, 1.721, 7.431], ["Si", 3.908, 3.443, 5.708], ["Si", 1.475, 3.443, 5.708], ["Ni", 0.0, 8.843, 12.838], ["Ni", 0.0, 8.816, 5.853], ["Ni", 0.0, 1.85, 12.795]]}, "run_times": ["r²SCAN relaxation of a bulk crystal, in VASP, 2 runs (3 atoms): 15 to 37 s each on 16 vCPUs (Intel Xeon).", "r²SCAN bands of a bulk crystal, in VASP (3 atoms): 272 s on 32 vCPUs (AMD EPYC).", "PBEsol relaxation of a bulk crystal, in VASP, 2 runs (3 atoms): 10 to 131 s each on 16 vCPUs (AMD EPYC, Intel Xeon).", "PBEsol bands of a bulk crystal, in VASP (3 atoms): 109 s on 32 vCPUs (AMD EPYC).", "RPBE relaxation of a bulk crystal, in VASP, 2 runs (3 atoms): 12 to 18 s each on 16 vCPUs (AMD EPYC).", "RPBE bands of a bulk crystal, in VASP (3 atoms): 127 s on 32 vCPUs (AMD EPYC).", "PBEsol relaxation of a wire, in VASP, 2 runs (36 atoms): 1,271 to 2,455 s each on 32 vCPUs (AMD EPYC, Intel Xeon).", "r²SCAN relaxation of a wire, in VASP (36 atoms): 595 s on 32 vCPUs (AMD EPYC).", "r²SCAN single point of a wire, in VASP, 2 runs (36 atoms): 653 to 721 s each on 32 vCPUs (AMD EPYC, Intel Xeon).", "r²SCAN bands of a wire, in VASP (36 atoms): 2,052 s on 32 vCPUs (AMD EPYC).", "r²SCAN single point of a bulk crystal, in VASP (3 atoms): 172 s on 16 vCPUs (Intel Xeon).", "PBEsol bands of a wire, in VASP (36 atoms): 1,360 s on 32 vCPUs (Intel Xeon).", "PBEsol single point of a bulk crystal, in VASP (3 atoms): 46 s on 16 vCPUs (AMD EPYC).", "RPBE bands of a wire, in VASP (36 atoms): 1,487 s on 32 vCPUs (AMD EPYC).", "RPBE single point of a bulk crystal, in VASP (3 atoms): 22 s on 16 vCPUs (Intel Xeon)."]}